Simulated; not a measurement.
{"series": "The I2 stacking fault on (0 0 0 1) in hcp Os, by biaxial strain", "what_changes": "the biaxial strain", "about": "These values are gathered from the members' own records, and the series may have further members that aren't given here. A pair of members is compared in the methods that have both. The methods disagree on it if two put it in opposite orders, each by more than any stated margin, and it's otherwise too close to tell if one is within that margin. Signs are counted likewise. A percentage is null where the mean size is within the margin. Agreement between methods doesn't show that they're right.", "quantities": [{"quantity": "the fault's energy, in mJ/m²", "methods_and_checks": [{"for": ["−2% of biaxial strain", "+2% of biaxial strain"], "about": "r²SCAN relaxed a member in the DFT code, with plane waves and PAW, and any other functional is a single point on that structure, scaled to its own volume but for HSE06 and TASK. The strain lies in the fault's plane, and the crystal is free along the normal. Against measured intrinsic faults in eight fcc metals, three of them from compilations, the median error was 7% (11 mJ/m²) in r²SCAN, 9% in PBEsol and 21% in RPBE. Other stackings weren't checked, nor any hcp metal but Co. The effect of strain or of carriers hasn't been checked against measurements."}, {"for": ["none"], "about": "r²SCAN relaxed a member in the DFT code, with plane waves and PAW, and any other functional is a single point on that structure, scaled to its own volume but for HSE06 and TASK. Against measured intrinsic faults in eight fcc metals, three of them from compilations, the median error was 7% (11 mJ/m²) in r²SCAN, 9% in PBEsol and 21% in RPBE. Other stackings weren't checked, nor any hcp metal but Co."}], "members": [{"member": "−2% of biaxial strain", "r2SCAN": 703.0, "PBEsol": 674.0, "RPBE": 625.0, "LDA": 685.0}, {"member": "none", "r2SCAN": 810.0, "PBEsol": 778.0, "RPBE": 720.0, "LDA": 791.0}, {"member": "+2% of biaxial strain", "r2SCAN": 915.0, "PBEsol": 879.0, "RPBE": 811.0, "LDA": 897.0}], "agreement": {"margin": 2.0, "all methods": {"on_each_member's_sign": {"agree": 3, "disagree": 0}, "on_each_pair's_order": {"agree": 3, "disagree": 0}}, "PBEsol against r2SCAN": {"on_each_member's_sign": {"agree": 3, "disagree": 0}, "on_each_pair's_order": {"agree": 3, "disagree": 0}, "mean_difference": -32.3, "mean_absolute_difference_as_percent_of_the_mean_size": 4.0, "mean_absolute_difference_in_changes_between_members_as_percent_of_their_mean_size": 3.3}, "RPBE against r2SCAN": {"on_each_member's_sign": {"agree": 3, "disagree": 0}, "on_each_pair's_order": {"agree": 3, "disagree": 0}, "mean_difference": -90.7, "mean_absolute_difference_as_percent_of_the_mean_size": 11.2, "mean_absolute_difference_in_changes_between_members_as_percent_of_their_mean_size": 12.3}, "LDA against r2SCAN": {"on_each_member's_sign": {"agree": 3, "disagree": 0}, "on_each_pair's_order": {"agree": 3, "disagree": 0}, "mean_difference": -18.3, "mean_absolute_difference_as_percent_of_the_mean_size": 2.3, "mean_absolute_difference_in_changes_between_members_as_percent_of_their_mean_size": 0.5}}}]}